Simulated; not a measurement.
{"formula": "ZnRe2O8", "space_group": "P-3m1", "property": "electronic permittivity and Born charges", "method": {"name": "HSE06 perturbation theory, with the ions held, on the structure from r²SCAN+rVV10", "program": "dft", "known_error": "In our tests of HSE06 on 19 crystals without moments, the electronic permittivity was typically 2% from the measured one, and at worst 35% too low."}, "notes": ["The indices and the reflectance, at normal incidence, hold well below the gap and above the vibrations, and the polarisability is by Clausius and Mossotti's relation. A single permittivity is a mean over directions, and the single index and the reflectance follow from the mean electronic permittivity. The principal indices are listed lowest first, and the birefringence is their spread.", "Tensors have x along a and y in the plane of a and b, and a Born tensor is that of the atom at its site's listed position, with a row for each direction of the field. An element's sites are numbered in the structure's order.", "The values leave out spin–orbit coupling.", "The remaining notes are on the crystal's structure and ground state.", "The gap in r²SCAN+rVV10 is typically 20 to 30% too narrow, by our tests."], "caution": "Some of these results are doubtful; see the notes after them.", "structure": {"cell": {"a": 5.714, "c": 6.002}, "sites": [["Zn", "1a", 0, 0, 0], ["Re", "2d", "1/3", "2/3", 0.2905], ["O", "2d", "1/3", "2/3", 0.5757], ["O", "6i", 0.1682, 0.8318, 0.1962]], "relaxed_in": "r²SCAN+rVV10", "starting_structure": "a calculated one from the Materials Project"}, "values": {"electronic_permittivity": 2.92, "refractive_index": 1.71, "principal_refractive_indices": [1.676, 1.725, 1.725], "birefringence": 0.049, "reflectance_below_the_gap": 0.068, "electronic_polarisability_Å3_per_formula_unit": 15.8, "electronic_permittivity_tensor": [[2.98, 0, 0], [0, 2.98, 0], [0, 0, 2.81]], "born_charges_e": [{"site": "Zn", "mean": 3.29, "tensor": [[3.51, 0, 0], [0, 3.51, 0], [0, 0, 2.84]]}, {"site": "Re", "mean": 3.65, "tensor": [[3.74, 0, 0], [0, 3.74, 0], [0, 0, 3.47]]}, {"site": "O1", "mean": -1.04, "tensor": [[-0.54, 0, 0], [0, -0.54, 0], [0, 0, -2.05]]}, {"site": "O2", "mean": -1.42, "tensor": [[-2.14, 0.85, -0.77], [0.85, -1.16, 0.45], [-0.67, 0.39, -0.95]]}]}, "ground_state": {"method": "r²SCAN+rVV10", "program": "dft", "energy_above_hull_meV_per_atom": 0, "magnetic_order": "none"}, "notes_on_the_results": {"notes": ["The structure's stability wasn't tested in HSE06. In r²SCAN+rVV10 a vibration at Γ is imaginary, at 35i cm⁻¹.", "The remaining notes are on the crystal's structure and ground state.", "The crystal's relaxation began in space group P-3 with 11 atoms in the primitive cell, and ended within 0.03 Å of the higher symmetry of space group P-3m1."]}, "run_times": {"this_property": ["HSE06 single point (11 atoms, 18 k-points): 7 s on 16 vCPUs (AMD EPYC).", "HSE06 DFPT permittivity and Born charges with their ground state (11 atoms, 18 k-points, further k-points of its own for the field's response): 21 s on 16 vCPUs (AMD EPYC).", "Together these used 7.5 vCPU-minutes."]}}